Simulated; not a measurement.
{"formula": "SrCoAl4", "space_group": "Pmma", "property": "plasma frequency and Fermi velocity", "method": {"name": "r²SCAN", "program": "The DFT code and BoltzTraP2 26.3.1", "known_error": "In our tests on 28 metals, its plasma frequencies missed the measured ones by 13% in the median and were mostly too high, most of all in the magnets Fe and FeSn, at 1.7 and 2.6 times the measured."}, "notes": ["BoltzTraP2 interpolated the bands from 1069 irreducible k-points. The sums over the Fermi surface are at 300 K, without spin–orbit coupling. The plasma frequency is Drude's, unscreened. All electrons are taken to have one mean free path λ, which isn't calculated. Correlations that make electrons heavier are left out.", "The remaining notes are on the crystal's structure and ground state.", "r²SCAN puts the magnetic metals Cr, Fe and Co too low in energy beside many of their compounds, so one that has been made can seem unstable, most of all where that element is among its competing phases."], "values": {"plasma_frequency_eV": 3.59, "rms_fermi_velocity_1e5_m_per_s": 5.08, "resistivity_times_mean_free_path_1e-16_ohm_m2": 20.5, "lowest_plasma_frequency_eV": 3.08, "highest_plasma_frequency_eV": 3.95, "resistivity_times_mean_free_path_along_best_axis_1e-16_ohm_m2": 17.4, "resistivity_times_mean_free_path_along_worst_axis_1e-16_ohm_m2": 26.9}, "structure": {"cell": {"a": 7.782, "b": 3.972, "c": 7.32}, "sites": [["Sr", "2e", 0.25, 0, 0.4014], ["Co", "2e", 0.25, 0, 0.8343], ["Al", "2a", 0, 0, 0], ["Al", "2f", 0.25, 0.5, 0.0507], ["Al", "4j", 0.0746, 0.5, 0.7332]], "relaxed_in": "r²SCAN", "starting_structure": "a calculated one, made by putting other elements into a structure from the Materials Project or the Crystallography Open Database and relaxing it with the learned potential PET-OMat"}, "ground_state": {"method": "r²SCAN", "program": "dft", "energy_above_hull_meV_per_atom": 26, "magnetic_order": "none"}, "notes_on_the_results": {"notes": ["The plasma frequency is 3.95 eV along b, 3.69 along a and 3.08 along c, with a root mean square of 3.59. On their own k-mesh, these sums have 0.36 states per eV and atom at the Fermi level.", "The resistivity times λ is 17.4 × 10⁻¹⁶ Ω m² along b, 19.4 along a and 26.9 along c, with a harmonic mean of 20.5."]}, "run_times": {"this_property": ["r²SCAN single point with band energies, 7 runs (12 atoms, 192 k-points): from 9 s (bands at 72 k-points) to 21 s (bands at 1,069 k-points) on 16 vCPUs (AMD EPYC), summing to 97 s.", "BoltzTraP2, band interpolation and Boltzmann transport, 4 runs (12 atoms, 5 bands): from 4 s (72 irreducible k-points) to 10 s (405 irreducible k-points) on 4 vCPUs (Intel Xeon), summing to 30 s.", "Together these used 28 vCPU-minutes."]}}